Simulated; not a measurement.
{"fragment": "SiH2CH3", "formula": "SiCH5", "covered_by": "N(CH3)2*, 5 in the cell, or 4.0 a nm²", "face": "tetragonal WSi₂(112)", "about": "Part of a network of reactions for the thermal atomic layer deposition of WSi2 on itself. The slab was cut from the crystal at rev-vdW-DF2's lattice (a = 3.226, c = 7.858 Å), and is 8.4 Å thick, with its lowest 57% of atoms held and Si outermost. In rev-vdW-DF2 it had the lowest surface energy of 19 endings of 9 low-index faces that aren't polar, each in its smallest cell, at chemical potentials midway between those of the film's equilibria with its two neighbouring solids. In rev-vdW-DF2's tests of this slab with Cl, CO and an adatom, a finer k-mesh than the energies' moved an energy of adsorption by up to 0.005 eV (0.3%), a wider cell (where the site was the same) by 0.04 eV (2.4%), and more held layers by 0.09 eV (5.5%), where the percentages are of those energies' mean size. Its outer atoms shift off their symmetric places, in patterns that lie within 0.02 eV a cell of one another. The film is taken to be this form of the crystal, though it may grow in another, or be amorphous.", "method": "Plane-wave PAW DFT in our DFT code. rev-vdW-DF2 made the structures and vibrations, from starts that learned potentials proposed, and r²SCAN+rVV10, optB88-vdW and RPBE are single points on those structures. optB88-vdW is close kin to rev-vdW-DF2, so their agreement shows little. RPBE has no dispersion, so it binds large fragments too weakly, to the slab and to each other. A star marks what is adsorbed. Energies are electronic, with no zero-point energy unless they say so. PET-MAD ran with D3 dispersion. The slab is W24Si60, with its lowest 48 atoms held, in a cell of 1.24 nm² by 27.5 Å, with a dipole correction. Its k-mesh is 2×2 shifted for structures and 3×3 for energies, which are extrapolated from a Gaussian smearing of 0.2 eV. Each energy had a search for lower electronic states. rev-vdW-DF2's also tested for a magnet, and the other methods have spin only where it found one. In a bond or a structure the slab's atoms are marked (s) and the layer's (l), and z is from the slab's highest atom under the layer alone. Atoms count as bonded within 1.22 times the sum of their covalent radii plus 0.1 Å, and hollows of different stacking aren't told apart. Wavenumbers are with the slab held still, so by the reduced mass the stretch of a bond to one of its atoms is too low, by up to about half where that atom is much the lighter. The layer is held still too, so the stretch of a heavy atom's bond to one of its light atoms can be several times too low. The layer's copies are spectators, and whatever the equation names is added to them. Every structure has that same count, which stay whole on the slab but are arranged anew, and its energy is taken against the layer alone, as its own search arranged it, which needn't be the lowest way. What is added can squeeze the spectators into the rest of a small cell, which can cost more than on a wide face at this coverage. Only a metal atom that is added, bare or in a complex, may bond to spectators, and not if one of its ligands is their like. Any other bond to one counts as another species, and so as another step. Whether such a layer would form, or last at a process's temperature, isn't tested here.", "the_layer_alone_in_rev-vdW-DF2": {"copies_by_their_bonds": {"N to 1 Si": 5}}, "known_errors": ["Against 9 binding energies of H, O and small molecules on Ru, Rh and Ir, derived from measurements, the mean absolute error was 0.33 eV (29% of the mean size) in rev-vdW-DF2, 0.49 (43%) in r²SCAN+rVV10, 0.33 (29%) in optB88-vdW and 0.29 (25%) in RPBE. In rev-vdW-DF2, all of them were too strong. RPBE's error is mostly that of NH₃ and two alkanes, which it binds too weakly or not at all. In rev-vdW-DF2, 7 differences between them of over 0.2 eV (0.61 on average) were 25% off, and 100% had the right sign. So rev-vdW-DF2 missed our pass mark (0.2 eV and 25%, with differences under 50% off and 85% right in sign). Trends between faces are barely tested. No measured case had a halogen, a precursor or a large ligand, or was on Mo or a compound.", "That check is of clean faces. Among spectators only two values were checked, water's binding among O on Ru and CO's barrier to burning among O on Rh (with 0.44 of a layer, against the measured 0.5), and the mean absolute error was 0.18 eV (20% of the mean size) in rev-vdW-DF2, 0.33 (37%) in r²SCAN+rVV10, 0.18 (21%) in optB88-vdW and 0.27 (30%) in RPBE. These are too few for a pass.", "A lower arrangement may exist. A fragment that is no step's reactant has seldom had such a start.", "Of 161 random states and tops on covered faces, a search twice as long from another seed found one lower by over 0.1 eV for 29 (18%), by 1.12 eV at most, and only a higher one for 25. It found one for 1 of the 2 that had none.", "In 14 random cases with no spin in the narrower cells, VASP's r²SCAN+rVV10 gave the saddles' heights over their two ends within 0.008 eV of this program's on average (1.0% of their mean size), and 0.04 eV at worst."], "search": "The learned potential PET-MAD relaxed 68 starts, and then 32 changes to the lowest. Some were set aside, as it broke up (6 starts); it bonded to a spectator (2 starts); one of the slab's atoms left its site (1 start). Another learned potential relaxed the lowest again. DFT relaxed 3 of the proposed structures.", "reaction": "CH4(g) + SiH4(g) → SiH2CH3* + 1.5 H2(g)", "its_energy_eV": {"covered": {"rev-vdW-DF2": -0.14, "r²SCAN+rVV10": -0.2, "optB88-vdW": -0.22, "RPBE": 0.92, "range": "1.14 eV, 308% of their mean size (0.08 eV without RPBE)", "signs": "differ, but only by RPBE's"}, "clean": {"rev-vdW-DF2": -0.67, "r²SCAN+rVV10": -0.72, "optB88-vdW": -0.7, "RPBE": -0.2}}, "rise_from_the_clean_face_eV": {"rev-vdW-DF2": 0.53, "r²SCAN+rVV10": 0.53, "optB88-vdW": 0.48, "RPBE": 1.12, "range": "0.64 eV, 96% of their mean size (0.05 eV without RPBE)", "signs": "agree"}, "in_rev-vdW-DF2": {"bonded": "Si to 1 Si", "bonded_on_the_clean_face": "Si to 1 Si", "bonds_to_the_slab_Å": {"Si5–Si(s)": [2.39]}, "own_bonds_Å": {"C1–H2": 1.1, "C1–H3": 1.1, "C1–H4": 1.1, "C1–Si5": 1.89, "Si5–H6": 1.5, "Si5–H7": 1.5}, "bader_charge_e": -0.01, "bader_charges_e": {"C1": -0.69, "H2": 0.01, "H3": 0.01, "H4": 0.01, "Si5": 1.97, "H6": -0.65, "H7": -0.66}, "work_function_eV": {"the_layer_alone": 3.69, "with_it": 3.71}, "wavenumbers_cm-1": "94 104 151 168 197 261 482 588 643 668 834 858 925 1230 1407 1414 2115 2141 2948 3020 3040", "to_the_nearest_spectators_Å": ["H6–H(l) 2.25", "H4–H(l) 2.53", "Si5–H(l) 2.69"], "structure_Å": "C1 0.00 0.00 3.69; H2 0.13 1.09 3.62; H3 0.47 -0.33 4.63; H4 -1.08 -0.21 3.76; Si5 0.79 -0.93 2.25; H6 2.27 -0.77 2.31; H7 0.52 -2.39 2.47; Si(s) 0.22 -0.38 -0.01; H(l) 4.49 -0.99 1.97; H(l) -2.84 1.38 2.90; H(l) -1.57 -2.16 1.83"}, "doubts": ["Some of these results are doubtful; see the notes after them."], "notes_on_the_results": {"doubts": ["In rev-vdW-DF2 1 of 5 starts of SiH2CH3* on the clean face didn't stay as they were. The lowest of those became SiHCH3* + H*, 0.37 eV below the given state, which may be short-lived."]}, "run_times": ["a search for a fragment's layers with the learned potential PET-MAD (165 atoms): 5,395 s on 16 vCPUs (AMD EPYC).", "anneals by molecular dynamics, and relaxations with a learned potential, and not DFT (129 atoms): 86 s on one shared H100.", "relaxations with a learned potential, and not DFT, 2 runs (129 to 136 atoms): 1 to 2 s each on one shared H100.", "rev-vdW-DF2 relaxation of a slab in our DFT code, 8 runs (129 to 136 atoms): 134 to 586 s each on 16 vCPUs (AMD EPYC, Intel Xeon).", "rev-vdW-DF2 single point on a slab in our DFT code, with a search for lower electronic states, 4 runs (129 to 136 atoms): 40 to 691 s each on 16 vCPUs (AMD EPYC, Intel Xeon).", "a search for a fragment's poses with the learned potential PET-MAD (91 atoms): 167 s on 16 vCPUs (AMD EPYC).", "a search for a fragment's poses among spectators with the learned potential PET-MAD (136 atoms): 729 s on 16 vCPUs (Intel Xeon).", "r²SCAN+rVV10 single point on a slab in our DFT code, with a search for lower electronic states, 2 runs (129 to 136 atoms): 128 to 131 s each on 16 vCPUs (AMD EPYC).", "optB88-vdW single point on a slab in our DFT code, with a search for lower electronic states, 2 runs (129 to 136 atoms): 47 to 52 s each on 16 vCPUs (AMD EPYC).", "RPBE single point on a slab in our DFT code, with a search for lower electronic states, 2 runs (129 to 136 atoms): 35 to 36 s each on 16 vCPUs (AMD EPYC).", "rev-vdW-DF2 force constants of an adsorbate by finite differences in our DFT code, 2 runs (136 atoms): 249 to 416 s each on 16 vCPUs (AMD EPYC)."]}